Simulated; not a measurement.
{"material": "Pm-3m ZrRh₃(110) on Pnma PtSi(101)", "family": "joints between two conductors", "design": {"substrate": "PtSi", "film": "ZrRh3", "fit": 1}, "method": "One abrupt interface between two stoichiometric slabs in vacuum, at 0 K, with the film strained to the substrate. Indices are on the axes of each space group's standard setting. Each crystal was relaxed beforehand in r²SCAN+rVV10 in VASP. The learned potential PET-MAD ranked its faces and endings, and with D3 chose the arrangement, and but for magnetic metals and some other magnets set the film's thinning and inner displacements and each slab's far face, which DFT holds as they are. r²SCAN+rVV10 in our DFT code (PAW, 480 eV, dipole correction) relaxed up to 6 Å on each side of the interface, and the same atoms of each slab alone, for up to three pairs of endings. The values are those of the pair with the highest work of separation less the cost of its two cuts, which is the potential's less what the bare slabs gain in DFT.", "check_against_measurements": {"summary": "The works were compared with published values for 30 pairs. The 6 pairs of solid elements, whose values rest on estimated surface energies, were 0.27 J/m² off (root mean square), but the 24 of a metal on a carbide, nitride or boride, mostly measured as liquid drops and then raised by 28% (the median by which the solid metals' calculated surface energies exceed their liquids' measured surface tensions), were 1.3 J/m² too high on average, and their differences hardly beat predicting none (1.15 against 1.26 J/m²). The work functions of 41 faces, nearly all of elements, were 0.31 eV off, and 0.11 eV too low on average. Works between other compounds, and the distance, are unchecked. About a fifth of the library was added after this comparison: most of its magnets, ordered alloys and semimetals, every crystal of over 24 atoms, and those with Pr, Nd or a noble gas.", "properties": {"work of separation": {"bar": "missed, with an error in a change of 1.18 J/m², against a bar of 0.45 and 1.44 for predicting no change", "least_change_taken_as_resolved": "1.45 J/m²"}, "contact potential": {"bar": "missed, with an error in a change of 0.41 eV, against a bar of 0.30 and 0.82 for predicting no change", "least_change_taken_as_resolved": "0.45 eV"}}}, "warnings": ["Nothing tests how far the two crystals would react in time, or whether this interface could be grown. Other faces, endings or oxygen contents can give very different values."], "substrate": {"formula": "PtSi", "space_group": "Pnma", "lattice_lengths_A": [5.611, 3.606, 5.932], "face": "(101)", "cells_in_the_ending": 1, "outer_planes_before_relaxing": "Pt₂Si, Si at 0.9 Å, Si at 1.7 Å, Pt₂Si at 2.5 Å", "on_the_relaxed_bare_face": "each element's outermost atom lies at a depth of 0.0 Å for Si and 0.1 Å for Pt", "bare_work_function_eV": 5.13}, "film": {"formula": "ZrRh3", "space_group": "Pm-3m", "lattice_lengths_A": [3.922, 3.922, 3.922], "face": "(110)", "cells_in_the_ending": 1, "outer_planes_before_relaxing": "Rh₂, ZrRh at 1.4 Å, Rh₂ at 2.8 Å", "on_the_relaxed_bare_face": "each element's outermost atom lies at a depth of 0.0 Å for Rh and 1.2 Å for Zr", "note": "The lattice lengths are the unstrained crystal's, and the bare levels the strained film's.", "bare_work_function_eV": 4.52}, "fit": "4 cells of ZrRh₃(110) on 3 of PtSi(101), with [001] along [10-1], in 88.3 Å² and 152 atoms; the film is strained by +4.1% and −2.5% in the plane and −0.8% along its normal", "values": {"work_of_separation_J_per_m2": 4.26, "shortest_distance_across_A": 2.22, "contact_potential_eV": -0.61}, "standard_errors": {}, "definitions": {"work_of_separation_J_per_m2": "The energy to part the interface into two relaxed slabs, with the film still strained.", "shortest_distance_across_A": "The shortest distance between an atom of the substrate and one of the film.", "contact_potential_eV": "The film's work function less the substrate's, on the bare faces that join."}, "search": ["the learned potential PET-MAD, with D3's dispersion, relaxed 32 placings of 2 pairs of endings, and has a work of separation of 4.40 J/m² for this one", "PtSi ends, before relaxing and in one cell of its face, in Pt₂Si, Si at 0.9 Å, Si at 1.7 Å, Pt₂Si at 2.5 Å", "ZrRh₃ ends, before relaxing and in one cell of its face, in Rh₂, ZrRh at 1.4 Å, Rh₂ at 2.8 Å"], "other_endings": ["in the same DFT with ZrRh₃ ending in ZrRh, Rh₂ at 1.4 Å, ZrRh at 2.8 Å, which ranks 0.58 J/m² behind: contact potential −1.16 eV and work of separation 3.68 J/m², with a bare work function of 3.97 eV for ZrRh₃ and Rh–Si nearest across (its joined cell's furthest atom, of Zr, moved 0.39 Å)"], "bonding": "shortest distance across 2.22 Å (Rh–Si, the film's atom first); contacts within 1.17 times their covalent radii and 0.7 Å of both atoms' shortest: Rh–Si 11.3 per nm² at 2.22–2.88 Å, Rh–Pt 21.5 per nm² at 2.69–3.08 Å, Zr–Pt 6.8 per nm² at 2.96–3.42 Å", "structure": {"cell_A": [[0.0, 8.165, 0.0], [-10.818, 0.0, 0.0], [0.0, 0.0, 38.4]], "symbols": "Pt Pt Si Si Si Si Pt Pt Pt Pt Si Si Si Si Pt Pt Pt Pt Si Si Si Si Pt Pt Pt Pt Si Si Si Si Pt Pt Pt Pt Si Si Si Si Pt Pt Pt Pt Si Si Si Si Pt Pt Pt Pt Si Si Si Si Pt Pt Pt Pt Si Si Si Si Pt Pt Pt Pt Si Si Si Si Pt Pt Zr Rh Rh Rh Zr Rh Rh Rh Zr Rh Rh Rh Zr Rh Rh Rh Zr Rh Rh Rh Zr Rh Rh Rh Zr Rh Rh Rh Zr Rh Rh Rh Zr Rh Rh Rh Zr Rh Rh Rh Zr Rh Rh Rh Zr Rh Rh Rh Zr Rh Rh Rh Zr Rh Rh Rh Zr Rh Rh Rh Zr Rh Rh Rh Zr Rh Rh Rh Zr Rh Rh Rh Zr Rh Rh Rh Zr Rh Rh Rh", "substrate_atoms": 72, "positions_from_the_learned_potential_A": [[-4.51, 4.35, 7.15], [-6.31, 0.2, 7.18], [-6.31, 5.94, 7.05], [-6.31, 2.58, 7.71], [-4.51, 0.48, 8.62], [-4.5, 5.23, 9.29], [-4.51, 2.79, 9.54], [-6.3, 6.8, 9.57], [-4.5, 0.4, 11.07], [-6.32, 4.45, 11.13], [-6.31, 2.04, 11.24], [-6.31, 6.82, 11.95], [-4.51, 4.74, 12.72], [-4.5, 1.35, 13.38], [-4.51, 7.12, 13.55], [-6.31, 3.0, 13.6], [-4.52, 4.7, 15.09], [-6.34, 0.69, 15.14], [-6.31, 6.39, 15.29], [-6.3, 2.98, 16.06], [-4.49, 0.92, 16.84], [-4.56, 5.77, 17.26], [-4.5, 3.29, 17.56], [-6.29, 7.38, 17.5], [-0.91, 4.35, 7.15], [-2.71, 0.2, 7.18], [-2.71, 5.94, 7.05], [-2.71, 2.58, 7.71], [-0.9, 0.48, 8.62], [-0.89, 5.23, 9.29], [-0.91, 2.79, 9.54], [-2.7, 6.8, 9.57], [-0.9, 0.4, 11.07], [-2.71, 4.45, 11.13], [-2.7, 2.04, 11.24], [-2.7, 6.82, 11.95], [-0.9, 4.74, 12.72], [-0.91, 1.37, 13.39], [-0.91, 7.11, 13.55], [-2.69, 3.0, 13.61], [-0.87, 4.7, 15.11], [-2.71, 0.62, 15.17], [-2.69, 6.33, 15.36], [-2.69, 2.98, 16.07], [-0.94, 0.91, 16.89], [-0.77, 5.75, 17.32], [-0.87, 3.28, 17.59], [-2.7, 7.29, 17.62], [-8.12, 4.35, 7.15], [-9.92, 0.2, 7.18], [-9.92, 5.94, 7.05], [-9.92, 2.58, 7.71], [-8.11, 0.48, 8.62], [-8.11, 5.23, 9.29], [-8.12, 2.79, 9.54], [-9.91, 6.8, 9.57], [-8.11, 0.4, 11.07], [-9.92, 4.45, 11.13], [-9.91, 2.04, 11.24], [-9.92, 6.82, 11.95], [-8.11, 4.74, 12.72], [-8.1, 1.37, 13.4], [-8.12, 7.12, 13.55], [-9.91, 3.01, 13.58], [-8.11, 4.75, 15.13], [-9.92, 0.68, 15.13], [-9.9, 6.39, 15.29], [-9.89, 2.97, 16.06], [-8.11, 0.94, 17.15], [-8.14, 5.74, 17.44], [-8.1, 3.31, 17.57], [-9.91, 7.41, 17.48], [-2.81, 3.25, 31.29], [-5.52, 3.25, 31.35], [-1.46, 5.29, 30.13], [-4.17, 5.29, 30.13], [-5.52, 3.25, 28.71], [-2.81, 3.25, 28.73], [-4.17, 5.29, 27.35], [-1.46, 5.29, 27.35], [-2.82, 3.25, 25.98], [-5.52, 3.25, 25.98], [-1.46, 5.29, 24.61], [-4.17, 5.29, 24.61], [-5.53, 3.27, 23.22], [-2.81, 3.24, 23.23], [-4.15, 5.29, 21.96], [-1.47, 5.28, 21.96], [-2.83, 3.09, 20.4], [-5.49, 3.23, 20.46], [-1.54, 5.28, 19.38], [-4.11, 5.29, 19.38], [-8.22, 3.25, 31.29], [-0.11, 3.25, 31.35], [-6.86, 5.29, 30.13], [-9.58, 5.29, 30.13], [-0.11, 3.25, 28.71], [-8.22, 3.25, 28.73], [-9.57, 5.29, 27.35], [-6.87, 5.29, 27.35], [-8.22, 3.25, 25.98], [-0.11, 3.25, 25.98], [-6.87, 5.29, 24.61], [-9.58, 5.29, 24.61], [-0.11, 3.26, 23.24], [-8.22, 3.25, 23.25], [-9.56, 5.29, 21.84], [-6.88, 5.31, 21.86], [-8.2, 3.26, 20.51], [-0.14, 3.24, 20.47], [-6.72, 5.26, 19.17], [-9.71, 5.21, 19.09], [-2.81, 7.33, 31.29], [-5.52, 7.33, 31.35], [-1.46, 1.21, 30.13], [-4.17, 1.21, 30.13], [-5.52, 7.33, 28.71], [-2.81, 7.33, 28.73], [-4.17, 1.21, 27.35], [-1.46, 1.21, 27.35], [-2.82, 7.33, 25.98], [-5.52, 7.33, 25.98], [-1.46, 1.21, 24.61], [-4.17, 1.21, 24.61], [-5.54, 7.34, 23.21], [-2.8, 7.34, 23.3], [-4.18, 1.2, 21.9], [-1.44, 1.21, 21.9], [-2.81, 7.4, 20.61], [-5.54, 7.35, 20.46], [-1.38, 1.11, 19.17], [-4.2, 1.07, 19.13], [-8.22, 7.33, 31.29], [-0.11, 7.33, 31.35], [-6.86, 1.21, 30.13], [-9.58, 1.21, 30.13], [-0.11, 7.33, 28.71], [-8.22, 7.33, 28.73], [-9.57, 1.21, 27.35], [-6.87, 1.21, 27.35], [-8.22, 7.33, 25.98], [-0.11, 7.33, 25.98], [-6.87, 1.21, 24.61], [-9.58, 1.21, 24.61], [-0.07, 7.31, 23.2], [-8.23, 7.33, 23.18], [-9.57, 1.22, 21.84], [-6.88, 1.21, 21.86], [-8.25, 7.39, 20.32], [-0.08, 7.33, 20.43], [-6.81, 1.3, 19.14], [-9.59, 1.4, 19.08]], "relaxed_positions_A": [[-4.51, 4.35, 7.15], [-6.31, 0.2, 7.18], [-6.31, 5.94, 7.05], [-6.31, 2.58, 7.71], [-4.51, 0.48, 8.62], [-4.5, 5.23, 9.29], [-4.51, 2.79, 9.54], [-6.3, 6.8, 9.57], [-4.5, 0.4, 11.07], [-6.32, 4.45, 11.13], [-6.31, 2.04, 11.24], [-6.31, 6.82, 11.95], [-4.51, 4.74, 12.72], [-4.51, 1.39, 13.41], [-4.51, 7.15, 13.54], [-6.31, 3.04, 13.6], [-4.52, 4.78, 15.09], [-6.3, 0.71, 15.14], [-6.32, 6.44, 15.32], [-6.3, 3.01, 16.07], [-4.49, 0.97, 16.87], [-4.59, 5.8, 17.29], [-4.46, 3.34, 17.54], [-6.31, 7.43, 17.52], [-0.91, 4.35, 7.15], [-2.71, 0.2, 7.18], [-2.71, 5.94, 7.05], [-2.71, 2.58, 7.71], [-0.9, 0.48, 8.62], [-0.89, 5.23, 9.29], [-0.91, 2.79, 9.54], [-2.7, 6.8, 9.57], [-0.9, 0.4, 11.07], [-2.71, 4.45, 11.13], [-2.7, 2.04, 11.24], [-2.7, 6.82, 11.95], [-0.9, 4.74, 12.72], [-0.89, 1.39, 13.4], [-0.91, 7.15, 13.54], [-2.7, 3.03, 13.6], [-0.88, 4.77, 15.1], [-2.7, 0.65, 15.16], [-2.7, 6.4, 15.38], [-2.69, 3.02, 16.04], [-0.93, 0.97, 16.9], [-0.78, 5.79, 17.33], [-0.92, 3.33, 17.56], [-2.71, 7.34, 17.63], [-8.12, 4.35, 7.15], [-9.92, 0.2, 7.18], [-9.92, 5.94, 7.05], [-9.92, 2.58, 7.71], [-8.11, 0.48, 8.62], [-8.11, 5.23, 9.29], [-8.12, 2.79, 9.54], [-9.91, 6.8, 9.57], [-8.11, 0.4, 11.07], [-9.92, 4.45, 11.13], [-9.91, 2.04, 11.24], [-9.92, 6.82, 11.95], [-8.11, 4.74, 12.72], [-8.11, 1.4, 13.41], [-8.12, 7.16, 13.55], [-9.9, 3.04, 13.59], [-8.11, 4.8, 15.13], [-9.94, 0.71, 15.12], [-9.91, 6.45, 15.3], [-9.91, 3.01, 16.07], [-8.11, 0.99, 17.21], [-8.13, 5.8, 17.46], [-8.11, 3.35, 17.6], [-9.92, 7.46, 17.5], [-2.78, 3.29, 31.31], [-5.48, 3.29, 31.37], [-1.42, 5.33, 30.16], [-4.14, 5.33, 30.16], [-5.49, 3.29, 28.73], [-2.78, 3.29, 28.75], [-4.13, 5.33, 27.37], [-1.43, 5.33, 27.37], [-2.78, 3.29, 26.01], [-5.49, 3.29, 26.01], [-1.43, 5.33, 24.63], [-4.13, 5.33, 24.63], [-5.49, 3.29, 23.25], [-2.78, 3.28, 23.25], [-4.11, 5.32, 21.98], [-1.43, 5.32, 21.97], [-2.78, 3.14, 20.41], [-5.45, 3.27, 20.43], [-1.51, 5.34, 19.38], [-4.08, 5.35, 19.41], [-8.19, 3.29, 31.31], [-0.07, 3.29, 31.37], [-6.83, 5.33, 30.16], [-9.55, 5.33, 30.16], [-0.08, 3.29, 28.73], [-8.19, 3.29, 28.75], [-9.54, 5.33, 27.37], [-6.84, 5.33, 27.37], [-8.19, 3.29, 26.01], [-0.08, 3.29, 26.01], [-6.84, 5.33, 24.63], [-9.54, 5.33, 24.63], [-0.07, 3.29, 23.26], [-8.19, 3.29, 23.27], [-9.53, 5.34, 21.88], [-6.85, 5.34, 21.89], [-8.19, 3.31, 20.56], [-0.11, 3.29, 20.44], [-6.7, 5.3, 19.19], [-9.67, 5.28, 19.13], [-2.78, 7.37, 31.31], [-5.48, 7.37, 31.37], [-1.42, 1.25, 30.16], [-4.14, 1.25, 30.16], [-5.49, 7.37, 28.73], [-2.78, 7.37, 28.75], [-4.13, 1.25, 27.37], [-1.43, 1.25, 27.37], [-2.78, 7.37, 26.01], [-5.49, 7.37, 26.01], [-1.43, 1.25, 24.63], [-4.13, 1.25, 24.63], [-5.49, 7.37, 23.25], [-2.78, 7.38, 23.31], [-4.13, 1.26, 21.92], [-1.43, 1.26, 21.92], [-2.78, 7.46, 20.63], [-5.51, 7.38, 20.47], [-1.34, 1.14, 19.18], [-4.2, 1.12, 19.16], [-8.19, 7.37, 31.31], [-0.07, 7.37, 31.37], [-6.83, 1.25, 30.16], [-9.55, 1.25, 30.16], [-0.08, 7.37, 28.73], [-8.19, 7.37, 28.75], [-9.54, 1.25, 27.37], [-6.84, 1.25, 27.37], [-8.19, 7.37, 26.01], [-0.08, 7.37, 26.01], [-6.84, 1.25, 24.63], [-9.54, 1.25, 24.63], [-0.07, 7.37, 23.23], [-8.19, 7.37, 23.21], [-9.53, 1.24, 21.87], [-6.86, 1.25, 21.89], [-8.19, 7.41, 20.36], [-0.05, 7.36, 20.43], [-6.79, 1.35, 19.19], [-9.56, 1.41, 19.14]], "largest_force_eV_per_A": 0.056}, "run_times": ["structure search with the learned potential PET-MAD and D3 (152 atoms): 440 s on 16 vCPUs (AMD EPYC).", "r²SCAN+rVV10 relaxation of a slab in our DFT code, 5 runs (72 to 152 atoms): 80 to 594 s each on 16 vCPUs (AMD EPYC).", "r²SCAN+rVV10 single point of a slab in our DFT code, 2 runs (152 atoms): 257 to 270 s each on 60 vCPUs (AMD EPYC, Intel Xeon).", "r²SCAN+rVV10 single point of a slab in our DFT code, 3 runs (72 to 80 atoms): 50 to 160 s each on 16 vCPUs (AMD EPYC, Intel Xeon)."]}